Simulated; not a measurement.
{"formula": "CsMnP4O12", "space_group": "P2_1", "property": "piezoelectric response", "method": {"name": "r²SCAN+U (U = 1.7 eV on Mn), from the Berry phases and stresses of strained cells, the Born charges and the vibrations at Γ, at 0 K, with those charges from Berry phases, and with the electronic permittivity in HSE06, in its magnetic order", "program": "dft", "known_error": "In our tests of r²SCAN on three crystals like wurtzite, d₃₃ was 2 to 20% from the measured one, and a soft crystal's coefficients, or those whose electrons' and atoms' parts largely cancel, can be much further off; none of those tests was on a magnet."}, "notes": ["Perturbation theory here doesn't take r²SCAN with spin, so the electronic permittivity, on which k² and g rest in part, is HSE06's. In our tests HSE06's electronic permittivity was 5% below the measured one in MnO, and 7 to 25% below PBEsol+U's in four oxides.", "The coefficients are the independent ones of one domain, in Voigt's notation, with x along a and y in the plane of a and b. e is for a held strain, and d for a free crystal. Both change sign in the inverted crystal.", "The remaining notes are on the crystal's structure and ground state.", "In our tests on oxides, the gap in r²SCAN with a U missed measured ones by 0.5 eV on average, and was about as often too wide as too narrow.", "r²SCAN+U can choose the wrong magnetic order, or give one to a crystal that really has none."], "caution": "Some of these results are doubtful; see the notes after them.", "values": {"largest_longitudinal_e_C_per_m2": 0.25, "largest_longitudinal_d_pC_per_N": 5.7, "largest_shear_d_pC_per_N": 13.0, "size_of_hydrostatic_d_pC_per_N": 2.6, "largest_longitudinal_g_mV_m_per_N": 98.5, "largest_thickness_coupling_k2_percent": 1.6, "largest_shear_thickness_coupling_k2_percent": null, "largest_clamped_film_e31f_C_per_m2": 0.22, "largest_harvesting_figure_GPa": 0.87, "e_C_per_m2": {"e14": -0.13, "e16": -0.06, "e21": -0.03, "e22": -0.18, "e23": -0.08, "e25": -0.03, "e34": -0.12, "e36": -0.12}, "d_pC_per_N": {"d14": -6.5, "d16": -4.8, "d21": 0.8, "d22": -2.2, "d23": -1.2, "d25": -0.6, "d34": -7.2, "d36": -7.2}, "elastic_constants_GPa": {"C11": 67.3, "C12": 20.8, "C13": 29.4, "C22": 80.4, "C23": 14.8, "C33": 52.5, "C44": 25.3, "C55": 30.0, "C66": 24.2, "C15": 7.0, "C25": 1.0, "C35": 10.0, "C46": -8.1}}, "structure": {"cell": {"a": 5.242, "b": 13.626, "c": 7.447, "beta": 102.32}, "sites": [["Cs", "2a", 0.1137, -0.0011, 0.3323], ["Mn", "2a", 0.0021, 0.2653, 0.0141], ["P", "2a", 0.2896, 0.6796, 0.3617], ["P", "2a", 0.3654, 0.3213, 0.4037], ["P", "2a", 0.4964, 0.9052, 0.9277], ["P", "2a", 0.5004, 0.6254, 0.0532], ["O", "2a", 0.1268, 0.2807, 0.2739], ["O", "2a", 0.135, 0.7602, 0.2456], ["O", "2a", 0.1594, 0.5904, 0.404], ["O", "2a", 0.2387, 0.897, 0.9769], ["O", "2a", 0.2467, 0.1327, 0.0038], ["O", "2a", 0.2736, 0.6817, 0.9394], ["O", "2a", 0.284, 0.3433, 0.9666], ["O", "2a", 0.337, 0.3757, 0.5675], ["O", "2a", 0.3967, 0.5147, 0.0425], ["O", "2a", 0.4431, 0.7283, 0.5477], ["O", "2a", 0.4684, 0.153, 0.7362], ["O", "2a", 0.4702, 0.8871, 0.7134]], "relaxed_in": "r²SCAN+U (U = 1.7 eV on Mn)", "starting_structure": "a measured one from the Crystallography Open Database"}, "ground_state": {"method": "r²SCAN+U", "program": "dft", "energy_above_hull_meV_per_atom": 0, "magnetic_order": "ferromagnetic", "kind_of_order_is_decided_in_this_method": false}, "notes_on_the_results": {"notes": ["The longitudinal e is largest in size along (x, y, z) = (0.42, 0.71, 0.56), at −0.25 C/m². Of that, −0.01 comes from the electrons with the atoms held, and −0.24 from the atoms' shifts.", "A plate's most nearly longitudinal thickness vibration has a coupling k² of up to 1.6%, with the plate's normal along (x, y, z) = (0.36, 0.74, 0.57). Along it, the static permittivity with the cell held is 6.3, and the stiffness against stretching is 68 GPa. A shear thickness vibration's k² is too unsure to count as a result, since a small error in the forces would change it by more than a quarter.", "In a film that its substrate holds in the plane, the transverse coefficient e₃₁,f, which is the charge on its faces for a stretch in the plane, is up to 0.22 C/m² in size, with the film's normal along (x, y, z) = (0.46, 0.46, 0.76). With that normal, e₃₁,f is +0.22 C/m² for a stretch along (x, y, z) = (−0.46, 0.85, −0.23), against +0.04 for one across that. Of the +0.22, +0.01 comes from the electrons with the atoms held, and +0.21 from the atoms' shifts, to which the vibration at 55 cm⁻¹ (67% Cs and 24% O, by kinetic energy) gives +0.18. The harvesting figure e₃₁,f²/ε is up to 0.87 GPa, with the normal along (x, y, z) = (0.40, 0.46, 0.80), where the film's relative permittivity is 6.4.", "In size, the largest longitudinal d is 5.7 pC/N, along (x, y, z) = (0.46, 0.63, 0.62). The largest voltage coefficient g of a plate with electrodes on its faces, which is d over the free crystal's permittivity, both along its normal, is 98.5 mV m/N, along (x, y, z) = (0.44, 0.64, 0.63). The largest shear coefficient of any cut is 13.0 pC/N in size, with the field along (x, y, z) = (0.65, 0.00, 0.76), and the shear in a plane that contains the field. The hydrostatic coefficient, which is the polarisation that an equal pressure on all sides gives, is 2.6 pC/N in size. For a field along the polar axis, in whichever sense gives the larger result, the least of the three principal strain coefficients is −0.8 pC/N. That is no further from zero than its error of 0.8 pC/N, so its sign isn't settled.", "Those oversensitive figures came out as follows: the shear k² 4.7%.", "For comparison, the crystal was relaxed again and calculated wholly in PBEsol, with a U of 3.9 eV on Mn. Its volume there is 0.9% larger. Its gap on the k-mesh is then 1.81 eV. That gives a largest longitudinal e of 0.25 C/m² and d of 6.2 pC/N. That relaxation, and any run in PBEsol with phonons or Berry phases, count in this record's times, but not in its values.", "The remaining notes are on the crystal's structure and ground state.", "The magnetic order is undecided, since the lowest states are too close to rank with confidence."]}, "run_times": {"this_property": ["r²SCAN+U finite-difference Γ-point phonons with their ground state (36 atoms, 30 k-points, spin-polarised): 25 min on 16 vCPUs (AMD EPYC).", "r²SCAN+U single point with Berry-phase polarisation, 118 runs (36 atoms, spin-polarised): from 34 s (72 k-points) to 3.5 min (105 k-points) on 16 vCPUs, summing to 3.0 h.", "HSE06 single point (36 atoms, 12 k-points, spin-polarised): 5.2 min on 16 vCPUs (AMD EPYC).", "HSE06 DFPT permittivity and Born charges with their ground state (36 atoms, 12 k-points, further k-points of its own for the field's response, spin-polarised): 7.4 min on 32 vCPUs (AMD EPYC).", "PBEsol+U single point, 3 runs (36 atoms, spin-polarised): from 21 s (24 k-points) to 52 s (80 k-points) on 16 vCPUs (Intel Xeon), summing to 1.7 min.", "PBEsol+U search for the lowest filling of the orbitals (36 atoms, 6 k-points, spin-polarised, light settings): 88 s on 4 vCPUs (Intel Xeon).", "PBEsol+U relaxation (36 atoms, 24 k-points, spin-polarised, 7 steps): 57 s on 16 vCPUs (Intel Xeon).", "PBEsol+U single point with band energies, 2 runs (36 atoms, 80 k-points, spin-polarised): 1.7 min (bands at 22 k-points) and 2.4 min (bands at 56 k-points) on 16 vCPUs (Intel Xeon).", "PBEsol+U DFPT Γ-point phonons, permittivity and Born charges with their ground state (36 atoms, 30 k-points, further k-points of its own for the field's response, spin-polarised): 15 min on 16 vCPUs (Intel Xeon).", "PBEsol+U single point with Berry-phase polarisation, 9 runs (36 atoms, 105 k-points, spin-polarised): 32 s to 2.2 min each on 16 vCPUs, summing to 12 min.", "Together these used 69 vCPU-hours."]}}